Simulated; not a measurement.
{"formula": "SrVO3", "space_group": "Pm-3m", "property": "core-level shift in X-ray photoemission", "of": {"line": "Sr 3d", "reference": "strontium, in space group 225"}, "method": {"name": "r²SCAN without a U or spin–orbit coupling, with a core electron lifted to the Fermi level on one atom in a supercell of 40 atoms, and the valence electrons relaxed (ΔSCF). Our own script subtracts the reference crystal's result", "program": "VASP 6.6.1", "known_error": "Our only tests on magnets were ten lines of Fe, Co, Ni, NiO, Co₃Sn₂S₂, CuBi₂O₄ and VN (to which r²SCAN gives moments), of which divalent Cu's lay 1.5 eV below the measured one, and the others from 0.7 below to 0.4 above, while in ionic oxides without moments most lines were about 1 eV too high."}, "notes": ["A positive shift is a higher binding energy than the reference's. The initial-state part is from the level's depth in the ground state, and the screening part is positive where the hole is screened less well than in the reference. Satellites, vibrations and surfaces are left out.", "The level's depth is from the crystal's own cell, and the screening part from two runs of the supercell with the same settings, with the hole and without. There the hole's atom is a species of its own, and the others may have softer PAW files.", "The reference was calculated at its measured structure.", "The remaining notes are on the crystal's structure and ground state.", "A real form can lie above another if it is made at high pressure or temperature. DFT can also misrank two forms, as r²SCAN puts rutile above anatase, and hcp Co above bcc.", "r²SCAN+U can choose the wrong magnetic order, or give one to a crystal that really has none.", "A U can give moments to a compound with one d electron that really has none, as it does the metal SrVO₃, and VO₂, whose ions really pair."], "caution": "Some of these results are doubtful; see the notes after them.", "structure": {"cell": {"a": 3.844}, "sites": [["Sr", "1a", 0, 0, 0], ["V", "1b", 0.5, 0.5, 0.5], ["O", "3c", 0, 0.5, 0.5]], "relaxed_in": "r²SCAN+U (U = 1 eV on V)", "starting_structure": "a measured one from the Crystallography Open Database"}, "values": {"binding_energy_from_the_fermi_level_eV": 132.79, "binding_energy_shift_eV": -1.41, "initial_state_part_eV": -2.55, "screening_part_eV": 1.15, "counted_from": "the Fermi level", "reference_counted_from": "the Fermi level"}, "ground_state": {"method": "r²SCAN+U", "program": "our DFT code", "energy_above_hull_meV_per_atom": 12, "magnetic_order": "ferromagnetic"}, "notes_on_the_results": {"notes": ["The spins were started in the crystal's ferromagnetic order, but without its U. The reference, strontium, is calculated with no moments allowed, so any shift includes what the moments themselves do.", "A magnetic oxide or halide that has no gap here may be a false metal, whose orbitals can rearrange throughout the supercell once the hole lowers the symmetry, and so make the hole too cheap. A cell of 20 atoms gives the same cost within 0.1 eV, which shows no sign of such a rearrangement. It doesn't tell whether the real crystal has a gap.", "The remaining notes are on the crystal's structure and ground state.", "The crystal lies 12 meV per atom above another structure of this formula, one built by analogy with a form of CaVO₃, in space group Cmmm.", "The V ions lie on a symmetry axis and, by a rough count from the net moment, may have their d level partly filled, and no run started from a Jahn–Teller distortion that alternates from ion to ion. So r²SCAN+U could have missed a gap that needs such a distortion, or an order of the orbitals or charges.", "The crystal comes out as a metal with its U, which suits insulators: a U favours moments, and an order of charges or orbitals that would open a gap can be missed."]}, "run_times": {"this_property": ["VASP, r²SCAN ground state with its core levels, 2 runs: 19 s (1 atom, 16×16×16 k-mesh) and 56 s (5 atoms, 1,458 k-points, spin-polarised) on 16 vCPUs (AMD EPYC).", "VASP, r²SCAN ΔSCF core-level binding energy from a ground state and a core-hole run, 3 runs: from 8.5 min (40 atoms, 54 k-points, spin-polarised) to 13 min (27 atoms, 16 k-points) on 16 vCPUs, summing to 33 min.", "Together these used 9.1 vCPU-hours.", "Its runs, timed or not, include those on its reference."]}}